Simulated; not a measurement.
{"formula": "Ca2NiSbO6", "space_group": "P-1", "property": "orbital make-up of the electronic states", "method": {"name": "r²SCAN+U (U = 2.4 eV on Ni), with Löwdin's projections of the states", "program": "our DFT code", "known_error": "In our tests on eleven compounds of Cr to Ni, VASP's U, which acts on other orbitals than our DFT code's, gave the d states 1 to 9 points more of the valence edge, in one made the lowest empty state another band's, and moved the d states' centre up by up to 0.4 eV and the anion's p down by up to 0.6 in the five where those were compared, while another choice of orbitals often changes a share by 10 to 60% of itself."}, "notes": ["Our DFT code projects the states on free atoms' orbitals, made orthogonal by Löwdin's method, and our own script averages over energy, so counts and shares are approximate.", "A shell's centre is the mean energy of the middle 80% of its filled states, over all its element's atoms, and its marks are the means around their 10% and 90% points. Its count includes its share of the bonds, so a formally empty shell has one too.", "What a shell has below the lowest energy that is counted, as in the 2s bands of N, O and F, is left out, so its count can be short.", "Energies are from the valence-band top, and states are counted down to −12 eV, or −17 for Sb 5s. A shell may have gaps between its marks, so its centre is a mean and needn't be a level. Weight in a distant band can pull a mark far out, and the centre too.", "The U lowers the filled states of the shell that it acts on and raises the empty ones, so these figures depend on its size.", "The shares of the highest filled and the lowest empty state are means over any states that are degenerate with them. Those within 0.3 eV can differ, since a flatter band nearby can outweigh that state.", "The rest of the states lies in shells that aren't named, such as most elements' outer s, or in no orbital, as between the atoms. Most metals' empty p shells aren't projected on, so their neighbours' counts and shares take in part of that weight.", "The empty d shell of Ca is projected on for the shares, and not for the counts.", "The d shell of Ca is wide enough to take in part of the neighbours' states, so its weight in the filled states can be too high.", "These states are calculated without spin–orbit coupling, which would split Sb 5p.", "The remaining notes are on the crystal's structure and ground state.", "In our tests on oxides, the gap in r²SCAN with a U missed measured ones by 0.5 eV on average, and was about as often too wide as too narrow.", "r²SCAN+U can choose the wrong magnetic order, or give one to a crystal that really has none.", "With a U, an order of the d orbitals can distort a crystal far more than it really does."], "caution": "The crystal's structure or ground state is in some doubt; see the notes after the results.", "structure": {"cell": {"a": 5.45, "b": 5.572, "c": 7.517, "alpha": 89.47, "beta": 89.76, "gamma": 86.6}, "sites": [["Ca", "2i", 0.0056, 0.5525, 0.2494], ["Ca", "2i", 0.4858, 0.0509, 0.2495], ["Ni", "1a", 0, 0, 0], ["Ni", "1h", 0.5, 0.5, 0.5], ["Sb", "1b", 0, 0, 0.5], ["Sb", "1e", 0.5, 0.5, 0], ["O", "2i", 0.0917, 0.0275, 0.7556], ["O", "2i", 0.1917, 0.28, 0.4539], ["O", "2i", 0.2156, 0.308, 0.0426], ["O", "2i", 0.2947, 0.8025, 0.0463], ["O", "2i", 0.3033, 0.7903, 0.45], ["O", "2i", 0.408, 0.5323, 0.7438]], "relaxed_in": "r²SCAN+U (U = 2.4 eV on Ni)", "starting_structure": "a calculated one from the Alexandria database"}, "values": {"filled_shells": {"Ni 3d": {"electrons_per_atom": 8.0, "centre_eV": -3.43, "lower_mark_eV": -5.2, "upper_mark_eV": -1.1}, "Sb 5s": {"electrons_per_atom": 0.7, "centre_eV": -8.14, "lower_mark_eV": -8.5, "upper_mark_eV": -5.6}, "Sb 5p": {"electrons_per_atom": 1.1, "centre_eV": -4.74, "lower_mark_eV": -5.9, "upper_mark_eV": -2.2}, "O 2p": {"electrons_per_atom": 5.2, "centre_eV": -2.29, "lower_mark_eV": -5.4, "upper_mark_eV": -0.7}}, "shares_within_0.3_eV_of_the_valence_band_top_percent": {"O 2p": 81, "Ni 3d": 14, "Ca 3d": 1, "the rest": 3}, "shares_within_0.3_eV_of_the_conduction_band_bottom_percent": {"O 2p": 57, "Ni 3d": 34, "Sb 5p": 1, "Ca 3d": 1, "Sb 5s": 1, "the rest": 5}, "shares_of_the_highest_filled_state_percent": {"O 2p": 78, "Ni 3d": 18, "Ca 3d": 1, "the rest": 3}, "shares_of_the_lowest_empty_state_percent": {"O 2p": 57, "Ni 3d": 33, "Sb 5s": 2, "Ca 3d": 2, "Sb 5p": 1, "the rest": 5}, "other_spins_edge_below_the_valence_band_top_eV": 0.38, "other_spins_edge_above_the_conduction_band_bottom_eV": 1.42, "top_and_bottom_have_opposite_spins": false}, "ground_state": {"method": "r²SCAN+U", "program": "our DFT code", "energy_above_hull_meV_per_atom": 44, "magnetic_order": "ferromagnetic", "kind_of_order_is_decided_in_this_method": false}, "notes_on_the_results": {"notes": ["The remaining notes are on the crystal's structure and ground state.", "The crystal's relaxation began in space group P2_1/c with 20 atoms in the primitive cell, and didn't keep that symmetry.", "The magnetic order is undecided, since the lowest states are too close to rank with confidence.", "The gap depends on the order: in r²SCAN+U and on the same k-points, another state, with opposed spins and no net moment, has a gap that is 0.17 eV wider.", "The electrons with a U may settle in several states, and this is the lowest that a search found in this cell."]}, "run_times": {"this_property": ["Our DFT code, r²SCAN+U single point with density of states, 2 runs (40 atoms, 4×4×4 k-mesh, 448-point k-mesh for the density of states, spin-polarised): 7.1 to 7.4 min each on 16 vCPUs (AMD EPYC).", "Of these, the runs added for the analysis of the shells (methods run: r²SCAN+U) used 1.9 vCPU-hours.", "Of these, the runs added for the analysis of the band edges (methods run: r²SCAN+U) used 2.0 vCPU-hours.", "A calculation may also rest on runs that weren't added for it."]}}